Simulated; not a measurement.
{"formula": "PdCuZn6", "space_group": "C2/m", "property": "Bader charges", "method": {"name": "r²SCAN, with Bader's analysis of the density", "program": "our DFT code", "known_error": "In our tests on over 100 crystals, our DFT code's and VASP's mean charges of an element differed by 0.01 e in the median, and by about 0.3 e at most, in perchlorates, where our DFT code's match a calculation with all the electrons."}, "notes": ["Sites are numbered by element in the order of the structure's list, and are given only where an element's atoms differ by 0.05 e or more.", "A Bader charge is not an oxidation state: in a salt it's usually smaller, and in an alloy it also counts how the atoms share the space.", "Our own script averages the atoms' charges, and gives any maximum of the density on a bond between two like atoms of a non-metal or metalloid to those atoms.", "Electrons between the atoms, as in an electride, count as an atom's unless the density has a maximum there."], "values": {"mean_charges_e": {"Pd": -0.63, "Cu": -0.14, "Zn": 0.13}, "charges_of_unlike_sites_e": {"Zn1": 0.15, "Zn2": 0.05, "Zn3": 0.18}, "mean_basin_volumes_Å3": {"Pd": 17.8, "Cu": 13.4, "Zn": 13.3}}, "structure": {"cell": {"a": 11.8, "b": 4.321, "c": 4.703, "beta": 112.56}, "sites": [["Pd", "2a", 0, 0, 0], ["Cu", "2d", 0, 0.5, 0.5], ["Zn", "4i", 0.1209, 0, 0.5886], ["Zn", "4i", 0.2522, 0, 0.1767], ["Zn", "4i", 0.3722, 0, 0.8083]], "relaxed_in": "r²SCAN", "starting_structure": "a calculated one from the Alexandria database"}, "ground_state": {"method": "r²SCAN", "program": "our DFT code", "energy_above_hull_meV_per_atom": 72, "magnetic_order": "none"}, "run_times": {"this_property": ["Our DFT code, r²SCAN single point with Bader charges (8 atoms, 864 k-points): 16 s on 16 vCPUs (AMD EPYC)."]}}